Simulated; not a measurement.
{"formula": "AgAu5Ga2", "space_group": "Immm", "property": "optical response and colour of a metal", "method": {"name": "r²SCAN", "program": "dft", "known_error": "In our tests on 21 metals, its reflectance near 633 nm missed the measured one by 4 percentage points in the median, but by 19 to 28 in copper, TiN and AuAl₂, and in an earlier test by 38 in VN."}, "notes": ["The spectrum is that of independent particles, without local fields or spin–orbit coupling. The free electrons' damping isn't calculated, but taken as 0.1 eV. The transitions between bands are smeared by 0.1 eV, and their lifetimes, which would smooth peaks and dips, are left out.", "A reflectance is a flat surface's at normal incidence, and the colour is that of its mirror reflection in daylight. They and ε are means over polarisations. The film is free-standing and has that mean ε, and the sunlight is AM1.5G. The sphere is far smaller than the wavelength, and a value for a range is a mean over photon energy.", "r²SCAN puts the filled d bands of Au too high, so any transitions from them begin too low, in a true metal by some tenths of an eV.", "The lowest plasmon is taken as the first energy at which ε₁ rises through zero with an ε₂ under 2, or under 5 if that zero is sharp. The strongest peak of energy loss can lie far higher. Over 8 eV ε₁ often grazes zero, so the plasmon can be many eV wide, and another zero could have counted. Its energy hasn't been tested against measurement."], "values": {"unscreened_plasma_energy_of_free_electrons_eV": 6.98, "least_unscreened_plasma_energy_over_polarisations_eV": 6.19, "polarisation_of_plasmon_and_onset": "along c", "lowest_plasmon_eV": 11.1, "interband_onset_eV": null, "reflectance_percent": {"450 nm": 61, "550 nm": 70, "633 nm": 77, "650 nm": 78}, "permittivity_at_633_nm": {"ε1": -17, "ε2": 13}, "interband_ε2": {"0.5 eV": 68, "0.75 eV": 44, "1 eV": 32, "1.25 eV": 28, "1.5 eV": 23, "2 eV": 12, "3 eV": 7.8, "5 eV": 5.0}, "plasmonic_quality_−ε1/ε2_at_633_nm": 1.3, "colour_CIELAB": {"L*": 87, "a*": 1, "b*": 8, "C*": 8}, "sunlight_absorbed_by_an_opaque_piece_percent": 25, "daylight_through_a_10_nm_film_percent": 30, "width_of_hyperbolic_range_eV": 0.0, "absorption_of_a_small_sphere_in_water_um2_per_um3": {"400 to 700 nm": 21, "700 to 1350 nm": 2.8}, "mean_interband_ε2_from_800_to_2500_nm": 36}, "structure": {"cell": {"a": 3.082, "b": 8.322, "c": 10.874}, "sites": [["Ag", "2a", 0, 0, 0], ["Au", "2d", 0.5, 0, 0.5], ["Au", "8l", 0, 0.2459, 0.3695], ["Ga", "4j", 0.5, 0, 0.259]], "relaxed_in": "r²SCAN", "starting_structure": "a calculated one from the Alexandria database"}, "ground_state": {"method": "r²SCAN", "program": "dft", "energy_above_hull_meV_per_atom": 68, "magnetic_order": "none"}, "notes_on_the_results": {"notes": ["The free electrons' plasma energy is 6.98 eV (6.2 along a, 7.3 along b and 7.4 along c). The plasmon is given for light polarised along c, where the crystal conducts best. With the transitions between bands, the lowest plasmon lies at 11.10 eV, where that polarisation's ε₁ rises through zero and ε₂, with the free electrons' part, is 1.9.", "For light polarised along c, the ε₂ of the transitions between bands is already over 1 at 0.3 eV, the lowest energy that is looked at, so no onset is given. A clear window, in which it stays under 1 just above the plasmon, is looked for only where the plasmon lies under 5 eV.", "At 633 nm, depending on the polarisation, it reflects 76% along a, 78% along b and 75% along c, a contrast of 3 points.", "The absorption of a small sphere of it in water has no strong, clear peak between 0.5 and 5 eV, but rises to 84 μm² per μm³ by 5 eV. The sphere's plasmon needs ε₁ near −3.5 and a small ε₂.", "From 5.83 eV to 6.83 eV, ε₁ is negative for one polarisation and positive for another. But to count as hyperbolic it has to be larger in size than ε₂ in both, and no such range is 0.05 eV wide. Within that stretch it comes nearest at 6.36 eV, where ε is 0.37 + 4.3i along a, 0.18 + 4.9i along b and −0.39 + 4.5i along c."]}, "run_times": {"this_property": ["r²SCAN single point with independent-particle optics (8 atoms, 432 k-points, 216-point k-mesh for the optics, 114 bands, k·p interpolation between the k-points): 67 s on 4 vCPUs (AMD EPYC)."]}}